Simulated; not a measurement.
{"formula": "Zr2CuAl4", "space_group": "Cmcm", "property": "orbital make-up of the electronic states", "method": {"name": "r²SCAN, with Löwdin's projections of the states", "program": "our DFT code", "known_error": "In our tests on 61 crystals, our DFT code and VASP agreed within 0.05 eV on a centre and 1 point on a share nine times in ten, but another choice of orbitals often changes a share by 10 to 60% of itself, and typically moves a centre by 0.1 eV, or by 0.3 for an early metal's d and 0.7 for a metal's p."}, "notes": ["Our DFT code projects the states on free atoms' orbitals, made orthogonal by Löwdin's method, and our own script averages over energy, so counts and shares are approximate.", "A shell's centre is the mean energy of the middle 80% of its filled states, over all its element's atoms, and its marks are the means around their 10% and 90% points. Its count includes its share of the bonds, so a formally empty shell has one too.", "Energies are from the Fermi level, and states are counted down to −12 eV, or −17 for Zr 4d and Al 3p. A shell may have gaps between its marks, so its centre is a mean and needn't be a level. Weight in a distant band can pull a mark far out, and the centre too.", "Densities of states are of both spins, and are converged to about 5%, except beside narrow peaks and in dips. Those at the Fermi level are averaged over about 0.1 eV, so beside a steep edge they take in its tail.", "The rest of the states lies in shells that aren't named, such as most elements' outer s, or in no orbital, as between the atoms. Most metals' empty p shells aren't projected on, so their neighbours' counts and shares take in part of that weight."], "structure": {"cell": {"a": 6.76, "b": 17.76, "c": 3.984}, "sites": [["Zr", "4c", 0, 0.0746, 0.25], ["Zr", "4c", 0, 0.644, 0.25], ["Cu", "4c", 0, 0.2363, 0.25], ["Al", "8g", 0.1922, 0.8094, 0.25], ["Al", "8g", 0.1992, 0.4534, 0.25]], "relaxed_in": "r²SCAN", "starting_structure": "a calculated one from the Alexandria database"}, "values": {"filled_shells": {"Zr 4d": {"electrons_per_atom": 3.2, "centre_eV": -1.8, "lower_mark_eV": -5.2, "upper_mark_eV": -0.3}, "Cu 3d": {"electrons_per_atom": 9.7, "centre_eV": -3.97, "lower_mark_eV": -4.7, "upper_mark_eV": -3.0}, "Al 3p": {"electrons_per_atom": 2.3, "centre_eV": -3.16, "lower_mark_eV": -6.9, "upper_mark_eV": -0.8}}, "states_at_the_fermi_level_per_eV_per_atom": 0.46, "mean_states_per_eV_per_atom_in_ranges_from_the_fermi_level": {"−1.5 to 0 eV": 0.58, "−0.3 to 0 eV": 0.5, "0 to 0.3 eV": 0.4, "0 to 1.5 eV": 0.38}, "shares_at_the_fermi_level_percent": {"Zr 4d": 65, "Al 3p": 23, "Cu 3d": 4, "the rest": 8}, "states_at_the_fermi_level_per_eV_per_atom_of_its_element": {"Zr 4d": 1.06, "Cu 3d": 0.14, "Al 3p": 0.18}}, "ground_state": {"method": "r²SCAN", "program": "our DFT code", "energy_above_hull_meV_per_atom": 57, "magnetic_order": "none"}, "notes_on_the_results": {"notes": ["Within 1.5 eV of the Fermi level the density of states, per eV and atom and averaged over about 0.1 eV, is highest (0.80) at −1.40 eV. Within 1.5 eV of the Fermi level it is lowest (0.21) at +1.45 eV."]}, "run_times": {"this_property": ["Our DFT code, r²SCAN single point with density of states (14 atoms, 324 k-points, 2,057-point k-mesh for the density of states): 36 s on 16 vCPUs (AMD EPYC)."]}}